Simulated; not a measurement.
{"formula": "ZrO2", "space_group": "P4_2/nmc", "property": "a dopant's or impurity's charge states, levels and formation energy", "of": {"defect": "interstitial Na"}, "series": ["Guests between the atoms in ZrO2 (P4_2/nmc)", "Na between the atoms in different crystals"], "results": {"r²SCAN": {"method": {"name": "r²SCAN supercell at one k-point, searched from several starting structures in PBEsol, with more supplied afterwards, corrected for its size, and set against HSE06's band edges, with the energies of the states that are stable or nearly so from a larger supercell of 144 atoms", "program": "VASP 6.6.1 for the supercells and the alignment of the band edges, and our DFT code for the host's permittivities, gap in HSE06 and competing phases, with our own scripts for the search, the relaxations and the size correction", "known_error": "As it's run here, against 10 measured levels of interstitials (all in Si or Ge), this method was 0.08 eV off on average, or 7% of the gap (18% at worst), where guessing mid-gap is 27% off. Any that it didn't find in the gap (2) count as at its edge. That passed our mark. The tests of the method as it's run here weren't blind: the calculation, and our rules for which values count, were refined after results on those cases had been seen, though nothing was fitted to them. Formation energies were checked only for 8 interstitial 3d metals in Si, and were 0.43 eV (16%) from measured ones on average, and mostly too low.", "formation_energies": "They are VASP's, all raised by 0.01 eV, which is our DFT code's difference from it on single points at a charge of +1, each with its own elements. That is because VASP's PAW files here are lighter."}, "values": {"host_band_gap_in_HSE06_eV": 5.71, "stable_charges": [1], "further_charges_may_be_stable": true, "transition_levels": [], "formation_energy_with_fermi_level_at_valence_band_top_eV": {"+1": -1.56}, "formation_energy_with_fermi_level_in_mid_gap_eV": 1.3, "growth_for_these_energies": {"favours_the_defect": "most", "chemical_potentials_from_elements_at_0_K_eV": {"Na": -0.18}, "in_equilibrium_with": ["solid Na₂ZrO₃ from the Materials Project", "solid ZrO (structure by analogy)"]}}, "bader_charges": {"method": "Bader's partition of r²SCAN's density in our DFT code, on VASP's structures and spins, in units of e. They are usually much smaller than formal charges.", "by_the_cell's_charge": {"+1": {"guest": 0.82, "nearest_neighbours": [{"element": "O", "count": 8, "mean_charge": -1.36, "in_the_perfect_crystal": -1.35}]}, "−3": {"guest": 0.86, "nearest_neighbours": [{"element": "O", "count": 6, "mean_charge": -1.36, "in_the_perfect_crystal": -1.35}]}}}, "second_code": {"method": "Our DFT code repeated the stable states in r²SCAN as single points on VASP's structures and spins, with its own PAW files and its own energies of the elements. It then searched each for a lower electronic state, with the spin free and the atoms held. The structures, the band edges, any change in a larger supercell and any hydrogen-like estimate are taken from the first calculation, so those aren't checked.", "formation_energy_from_the_elements_in_mid_gap": {"VASP_eV": 1.1, "dft_eV": 1.11, "difference_as_percent": 1.4}, "search_by_charge": {"+1": "It found no state more than 0.05 eV lower.", "−3": "It found no state more than 0.05 eV lower."}}}, "HSE06": {"method": {"name": "HSE06 supercell at one k-point, with the atoms relaxed from where r²SCAN left them after a search in PBEsol, and from the structures that were supplied afterwards, and corrected for its size, with r²SCAN's changes of energy in a larger supercell of 144 atoms", "program": "Our DFT code, after the semilocal runs in VASP 6.6.1, with our own scripts for the search, the relaxations and the size correction", "known_error": "As it's run here, against 9 measured levels of interstitials (all in Si or Ge), this method was 0.13 eV off on average, or 12% of the gap (28% at worst), where guessing mid-gap is 26% off. Any that it didn't find in the gap (2) count as at its edge. That missed our pass mark, since it lacked over a fifth of the levels. It gave no value for 1 more. The tests of the method as it's run here weren't blind: the calculation, and our rules for which values count, were refined after results on those cases had been seen, though nothing was fitted to them."}, "values": {"host_band_gap_eV": 5.71, "stable_charges": [1], "further_charges_may_be_stable": true, "transition_levels": []}}, "DD-RSH-CAM": {"method": {"name": "DD-RSH-CAM supercell at one k-point, with the atoms relaxed from where r²SCAN left them after a search in PBEsol, and from the structures that were supplied afterwards, and corrected for its size, with r²SCAN's changes of energy in a larger supercell of 144 atoms", "program": "Our DFT code, after the semilocal runs in VASP 6.6.1, with our own scripts for the search, the relaxations and the size correction", "known_error": "As it's run here, against 9 measured levels of interstitials (all in Si or Ge), this method was 0.23 eV off on average, or 20% of the gap (54% at worst), and mostly too high, where guessing mid-gap is 26% off. Any that it didn't find in the gap (2) count as at its edge. That missed our pass mark, since it lacked over a fifth of the levels. It gave no value for 1 more. The tests of the method as it's run here weren't blind: the calculation, and our rules for which values count, were refined after results on those cases had been seen, though nothing was fitted to them."}, "values": {"host_band_gap_eV": 6.64, "stable_charges": [1], "further_charges_may_be_stable": true, "transition_levels": []}}}, "formation_energy_from_the_elements_in_mid_gap": {"about": "The guest comes from its element at 0 K, and any atom that it replaces returns to its own, so no compound limits their chemical potentials. The Fermi level is in the middle of HSE06's gap, and each method has its own lowest charge there. The elements have r²SCAN's structures and magnetic orders in each method, but for weak moments and moves worth under 0.05 eV, and any change that r²SCAN found in a larger supercell is added in each. Unless it's noted otherwise, the r²SCAN and rev-vdW-DF2 values are VASP's, shifted by our DFT code's difference from it on single points in r²SCAN. The HSE06 value comes from the same code and supercells as its levels, with no dispersion forces. The rev-vdW-DF2 value comes from single points in VASP on r²SCAN's structures and spins, at each charge within 0.5 eV of the lowest in r²SCAN. HSE06's and rev-vdW-DF2's formation energies haven't been checked against measurements.", "r²SCAN": {"program": "VASP, shifted towards our DFT code", "charge": 1, "energy_eV": 1.11}, "HSE06": {"program": "our DFT code", "charge": 1, "energy_eV": 1.25, "by_charge_with_fermi_level_at_valence_band_top_eV": {"+1": -1.61}}, "rev-vdW-DF2": {"program": "VASP, shifted towards our DFT code", "charge": 1, "energy_eV": 1.33}, "agreement": {"on_the_sign": "they agree", "spread_eV": 0.22}}, "explaining_quantities": {"about": "These are for the first supercell, and the charges that came out stable, except those whose energy is only an estimate. Each functional relaxes from the last one's structure, and stops once it's predicted to gain under 8 meV more (16 in r²SCAN, after its first step), so distances may be a few hundredths of an Å off its own minimum, or still the last one's. One k-point can split bonds that should be equal, by as much as 6% for a soft centre in a narrow gap, and so a splitting of that size doesn't show a real distortion. A guest's move off its site may be false too. Orbitals are Kohn–Sham ones at the supercell's one k-point, which misses the band edges, and count from that functional's own valence-band top with no correction for the cell's charge, so they aren't transition levels. The nearest atoms needn't all be bonded.", "host_band_edges_on_r²SCAN's_structure_with_the_mean_potentials_aligned": {"r²SCAN": {"valence_band_top_eV": 0.0, "conduction_band_bottom_eV": 4.59}, "HSE06": {"valence_band_top_eV": -0.72, "conduction_band_bottom_eV": 4.99}}, "host_static_permittivity_in_r²SCAN_principal_values": [76.2, 76.2], "r²SCAN": {"moments_and_shares": "within VASP's atomic spheres", "by_charge": {"+1": {"no_atom_moved_in_this_functional": true, "nearest_atoms_Å": {"O": [2.17, 2.17, 2.17, 2.17, 2.36, 2.36, 2.36, 2.36]}, "largest_move_of_a_host_atom_Å": 0.19, "the_cell's_moment_μB": 0, "highest_filled_orbital": {"eV": -0.08, "percent_on_the_guest": 0}, "lowest_empty_orbital": {"eV": 4.58, "percent_on_the_guest": 0}}, "-3": {"is_settled": false, "nearest_atoms_Å": {"O": [2.2, 2.2, 2.3, 2.3, 2.33, 2.33, 2.72, 2.72]}, "largest_move_of_a_host_atom_Å": 2.59, "the_cell's_moment_μB": 0, "highest_filled_orbital": {"eV": 3.54, "percent_on_the_guest": 0}, "lowest_empty_orbital": {"eV": 4.85, "percent_on_the_guest": 0}}}}, "HSE06": {"moments_and_shares": "Hirshfeld's and Voronoi's, in our DFT code", "by_charge": {"+1": {"nearest_atoms_Å": {"O": [2.17, 2.17, 2.17, 2.17, 2.37, 2.37, 2.37, 2.37], "Zr": [2.7, 2.7, 2.71, 2.71]}, "largest_move_of_a_host_atom_Å": 0.19, "the_cell's_moment_μB": 0, "highest_filled_orbital": {"eV": -0.09, "percent_on_the_guest": 0}, "lowest_empty_orbital": {"eV": 5.74, "percent_on_the_guest": 2}}, "-3": {"is_settled": false, "nearest_atoms_Å": {"O": [2.21, 2.21, 2.31, 2.31, 2.35, 2.35, 2.74, 2.74]}, "largest_move_of_a_host_atom_Å": 2.6, "the_cell's_moment_μB": 0, "highest_filled_orbital": {"eV": 4.06, "percent_on_the_guest": 1}, "lowest_empty_orbital": {"eV": 5.96, "percent_on_the_guest": 0}}}}, "DD-RSH-CAM": {"moments_and_shares": "Hirshfeld's and Voronoi's, in our DFT code", "by_charge": {"+1": {"nearest_atoms_Å": {"O": [2.17, 2.17, 2.17, 2.17, 2.38, 2.38, 2.38, 2.38], "Zr": [2.71, 2.71]}, "largest_move_of_a_host_atom_Å": 0.2, "the_cell's_moment_μB": 0, "highest_filled_orbital": {"eV": -0.09, "percent_on_the_guest": 0}, "lowest_empty_orbital": {"eV": 6.68, "percent_on_the_guest": 2}}, "-3": {"is_settled": false, "nearest_atoms_Å": {"O": [2.21, 2.21, 2.31, 2.31, 2.35, 2.35, 2.75, 2.75]}, "largest_move_of_a_host_atom_Å": 2.6, "the_cell's_moment_μB": 0, "highest_filled_orbital": {"eV": 4.44, "percent_on_the_guest": 1}, "lowest_empty_orbital": {"eV": 6.87, "percent_on_the_guest": 0}}}}}, "structure": {"host": {"relaxed_in": "r²SCAN", "relaxed_by": "our DFT code", "origin_choice": 2, "cell": {"a": 3.601, "c": 5.227}, "sites": [["Zr", "2a", 0.75, 0.25, 0.75], ["O", "4d", 0.25, 0.25, 0.0532]], "starting_structure": "a calculated one from the Materials Project"}, "defect_in_r²SCAN": {"supercell_vectors_Å": [[3.601, 7.202, -5.227], [3.601, 7.202, 5.227], [7.202, -3.601, -5.227]], "the_16_nearest_atoms_from_the_guest_by_charge_Å": {"+1": [["O", -1.94, 0.01, -0.96], ["O", 0.0, 1.94, 0.96], ["O", 1.95, 0.0, -0.96], ["O", 0.0, -1.95, 0.96], ["O", 0.0, -1.72, -1.61], ["O", 0.0, 1.73, -1.61], ["O", -1.72, 0.0, 1.61], ["O", 1.72, 0.0, 1.61], ["Zr", -1.92, 1.92, 0.02], ["Zr", 1.91, 1.92, -0.02], ["Zr", 1.92, -1.92, 0.02], ["Zr", -1.92, -1.92, -0.02], ["Zr", 0.0, 0.0, -2.8], ["Zr", 0.0, 0.01, 2.8], ["O", -1.84, -0.03, -3.66], ["O", 0.03, -1.84, 3.66]], "-3, not settled": [["O", 0.04, -1.98, 0.96], ["O", -0.04, 1.98, 0.96], ["O", 1.88, -0.01, 1.31], ["O", -1.89, 0.01, 1.31], ["O", 1.81, 0.0, -1.47], ["O", -1.81, 0.0, -1.48], ["O", 0.0, 2.0, -1.85], ["O", -0.01, -2.0, -1.84], ["Zr", 0.0, -0.01, -2.85], ["Zr", 1.77, 1.76, 2.32], ["Zr", -1.77, -1.76, 2.32], ["Zr", -1.77, 1.81, 2.33], ["Zr", 1.77, -1.81, 2.33], ["Zr", 3.47, 0.01, -0.33], ["Zr", -3.47, -0.01, -0.34], ["Zr", 0.05, 3.51, -0.34]]}}}, "notes": {"on all the methods": ["Charges from +1 to −3 were calculated, in a supercell of 60 atoms whose images lie 9.6 Å apart. There, at one mean-value k-point, away from Γ, VASP relaxed 14 defect structures with PBEsol, and then, with r²SCAN, the best at each charge that the defect held. A relaxation stops, often at its first step in the second functional, once it is predicted to gain under 4 meV more in the first or 8 meV in the second (16 after its first step), and that gain is counted. One that runs out of steps may have up to 50 meV left. The size correction (after Kumagai and Oba) uses a static permittivity of 18 to 76 by axis. Of the structures in PBEsol, 8 began from random places, at charges of +1 and 0. Where PBEsol left other forms near the best there, the lowest few were relaxed in r²SCAN too. That stage found no clearly lower state that is counted. After all that, three more structures were supplied, since other runs of ours suggested a lower state or a further stable charge. At −1, −2 and −3 there were three that we had reached by relaxations, at this charge or others, from a structure that our searches by DFT had found for another guest in this crystal. Each was relaxed in r²SCAN in the first supercell and, if it was sound there, in the larger one, which decides. At −1, −2 and −3 it gave the only state that the defect holds by itself in r²SCAN. This study's search in PBEsol hadn't reached −2 and −3. Each form that we had reached so was also tried in PBEsol at any nearby charge where it seemed promising, and only the best were supplied.", "But for what was supplied, only its likeliest places and some random ones were calculated, so a lower one may have been missed.", "A guest that takes a host atom's site, and leaves that atom between the others, can count as this defect too, but the search often misses such forms. The values aren't compared with those of the two as separate defects, which may cost less.", "At a charge of −3 it has in effect taken one Zr's site in the first supercell, so the atom without a site is the host's.", "Only the nearest neighbours are listed, so longer bonds may be left out.", "Every value leaves out spin–orbit coupling, which in r²SCAN hardly changes the host's gap.", "The host was relaxed with its symmetry kept. On a coarser k-mesh that both codes took, VASP's gap with the supercell's PAW files differs from our DFT code's in HSE06 by +0.002 eV (+0.0%), and in DD-RSH-CAM by +0.007 eV (+0.1%).", "DD-RSH-CAM's share of exact exchange comes from the electronic permittivity in r²SCAN, and wasn't made self-consistent. Fitted to the screening in the random-phase approximation on r²SCAN's bands, its inverse range is 1.49 Å⁻¹.", "The search can still miss a lower structure. In 91 settled defects of a random sample, twelve further random starting structures at each charge that they held lowered the least energy at some Fermi level by over 0.1 eV in 11, in r²SCAN's first supercell. The median of those falls was 0.4 eV (17% of the gap), and the largest 1.9 eV. Counting unstable charges too, 27 of 424 states fell by over 0.1 eV. This record's values include no such further random structures.", "To scale any error here, 0.1 eV is 1.8% of this crystal's gap in HSE06. The tests and other runs of ours that the methods' notes cite mostly used earlier builds of the programs."], "on r²SCAN": ["Aligned by the mean electrostatic potential, HSE06's valence-band top lies 0.72 eV below r²SCAN's, and its conduction-band bottom 0.40 eV above r²SCAN's, whose gap is 4.59 eV with the supercell's settings. Unless it is said below, a deep level stays put while those edges move, so its depth changes by that edge's shift.", "With r²SCAN, VASP also relaxed the states that are stable or nearly so in a larger supercell, of 144 atoms whose images lie 12.7 Å apart, and corrected them likewise. That changed their energies by +0.04 eV at +1, +0.09 eV at 0 with the electron trapped, +0.23 eV at −1, +0.19 eV at −2 and +0.36 eV at −3. The results include those changes, while the structures and the relaxation that follows a capture are the first cell's. Any other charge takes the change of the nearest one that was repeated without a trapped carrier. Counting from the valence-band top, the first cell alone gave (+1/−3) at 5.02 eV. Not all of that is settled.", "At a charge of +1, it has 8 O at 2.17 to 2.36 Å. At a charge of −3, it has 6 O at 2.20 to 2.33 Å, and one Zr atom has moved 2.6 Å away from it.", "From its element at 0 K, whatever else that would form, it costs 0.18 eV less.", "The following capture's numbers are only for information, and aren't settled, since the energy of one of its two charges isn't. At a charge of −3 the defect can capture a hole from the valence-band top, which frees 4.73 eV. The atoms then move, by 1.4 amu^½ Å in mass-weighted distance, and give 0.37 eV to phonons, so the emission peaks at 4.36 eV. Of that relaxation, 0.13 eV is the correction for the cell's size, mostly for the ions' polarisation beyond it. The motion and its forces are only those within the cell. By the forces that set off that motion, the phonons' mean energy is 63 meV, and so the Huang–Rhys factor is 5.8. That makes the band 0.36 eV wide at half its height in the cold, and 0.39 eV at 300 K. The two states' parabolas cross 13.0 eV up, which is the classical barrier to capture without light. Any error in HSE06's gap passes into these energies. This capture is at the level (−2/−3), 4.73 eV above the valence-band top and 0.98 eV below the conduction-band bottom. That isn't among the levels above, since the state at a charge of −2 misses being stable by 0.36 eV where it comes nearest. In that state, with one unpaired electron and 71% of the atoms' spin on two Zr, it has 6 O at 2.18 to 2.32 Å, and one Zr atom has moved 2.5 Å away from it.", "At a charge of −3 the defect has more electrons than its kind usually holds. The extra electrons may be trapped on the host's atoms beside it, and no run shows whether they would be lower if trapped far away. The study stops at a charge of −3, though the defect may have room for more electrons. So a level may be missing, and the formation energy too high where the Fermi level is high.", "A charge more negative than 0 would be unusual for this defect, and isn't counted. Whether a charge more negative than +1 is stable isn't known, since that turns on an energy that this method can't give.", "These numbers aren't settled, and are only for information. With the Fermi level at the valence-band top, the formation energy came out at 3.69 eV at a charge of 0, 9.69 eV at −1, 14.09 eV at −2 and 18.82 eV at −3. Counted from the valence-band top, the runs put the level (+1/−3) at 5.09 eV.", "O₂ is taken as no richer than at 1000 K and 1 bar, and all else is at 0 K. With the Fermi level less than 1.56 eV above the valence-band top its energy is below zero, so it would form until it had pushed the Fermi level back.", "HSE06 often makes so wide a gap too narrow, by a few tenths of an eV or, in the widest, by over 2 eV, so levels may lie further from one edge or both than is given, and one just inside the true gap may be missed. The edges' error also passes into the formation energies of charged states, and of those with a shallow or localised carrier.", "The chemical potentials rest on energies at 0 K in r²SCAN, by our DFT code, of the elements, the host and any competing phases, each relaxed within its symmetry and searched for lower magnetic states in small cells. Those phases were picked from lists of known and predicted crystals by earlier calculations and learned potentials' estimates, so one may have been missed. Unmeasured cells that seem to be only the host with a little of the guest weren't counted.", "The potentials depend on a compound of which our lists have no measured structure. If it isn't really so stable, the defect would usually cost less.", "Between the charges +1 and −3 this Na's Bader charge changes by only 0.04 e, so the carriers that make that difference probably lie mostly on the host's atoms."], "on HSE06": ["Our DFT code then relaxed the perfect cell and six of the defect's structures in HSE06, on the same lattice. The perfect cell's atoms moved by up to 0.02 Å, which gained 0.02 eV, and the defect's structures were given the same moves beforehand. The valence-band top and the gap of 5.71 eV are HSE06's by our DFT code for the crystal's own cell, whose atoms were relaxed likewise, but on a k-mesh and with its symmetry kept. That hardly changed the gap.", "The study in r²SCAN has these doubts. A charge more negative than 0 would be unusual for this defect, and isn't counted. Whether a charge more negative than +1 is stable isn't known, since that turns on an energy that this method can't give. The hybrid started only from what was supplied, and from that study's structures, so a level beside a charge of −3 isn't settled here either.", "At each structure's end our DFT code searched for a lower electronic state, with the net spin free. The atoms were held in that search, so it can miss a state that is lower only once they have moved. For the states that count it found none more than 0.03 eV lower.", "Last, this hybrid relaxed the defect straight from each supplied structure. At −1, −2 and −3 that gave the state that counts, whose gain on relaxing is from there.", "With r²SCAN, VASP also relaxed the states that are stable or nearly so in a larger supercell, of 144 atoms whose images lie 12.7 Å apart, and corrected them likewise. That changed their energies by +0.04 eV at +1, +0.09 eV at 0, +0.23 eV at −1, +0.19 eV at −2 and +0.36 eV at −3. HSE06 wasn't run in that cell, and its energies at those charges are given the same changes. Any other charge takes the change of the nearest one that was repeated without a trapped carrier. Where its own electron is spread and not trapped, that state takes the change of the one without it.", "As the Fermi level rises through the gap, the defect's charge seems to go from +1 to −3. (+1/−3) isn't settled, and came out 5.12 eV above the valence-band top and 0.59 eV below the conduction-band bottom. It takes more than one electron at once (negative U), and there the charge 0 lies 0.36 eV higher, −1 lies 0.92 eV higher and −2 lies 0.31 eV higher.", "Counting from the valence-band top, the study from r²SCAN's energies, in the same gap, has (+1/−3) at 5.09 eV. Not all of that study's levels are settled.", "At a charge of +1, it has 8 O at 2.17 to 2.37 Å. At a charge of −3, it has 6 O at 2.21 to 2.35 Å, and one Zr atom has moved 2.6 Å away from it.", "The defect's own relaxation in HSE06 gained 0.01 eV at +1, 0.03 eV at 0, 0.02 eV at −1, 0.02 eV at −2 and 0.02 eV at −3.", "The following capture's numbers are only for information, and aren't settled, since one of its two states isn't counted as stable. At a charge of −3 the defect can capture a hole from the valence-band top, which frees 4.81 eV. The atoms then move, by 1.4 amu^½ Å in mass-weighted distance, and give 0.36 eV to phonons, so the emission peaks at 4.44 eV. Of that relaxation, 0.11 eV is the correction for the cell's size, mostly for the ions' polarisation beyond it. The motion and its forces are only those within the cell. By the forces that set off that motion, the phonons' mean energy is 65 meV, and so the Huang–Rhys factor is 5.5. That makes the band 0.36 eV wide at half its height in the cold, and 0.39 eV at 300 K. Any error in HSE06's gap passes into these energies. This capture is at the level (−2/−3), 4.81 eV above the valence-band top and 0.90 eV below the conduction-band bottom. That isn't among the levels above, since the state at a charge of −2 misses being stable by 0.31 eV where it comes nearest. In that state, with one unpaired electron and 61% of the atoms' spin on two Zr, it has 6 O at 2.20 to 2.33 Å, and one Zr atom has moved 2.6 Å away from it.", "At a charge of −3 the defect has more electrons than its kind usually holds. The extra electrons may be trapped on the host's atoms beside it, and no run shows whether they would be lower if trapped far away. The study stops at a charge of −3, though the defect may have room for more electrons. So a level may be missing where the Fermi level is high.", "HSE06 often makes so wide a gap too narrow, by a few tenths of an eV or, in the widest, by over 2 eV, so levels may lie further from one edge or both than is given, and one just inside the true gap may be missed."], "on DD-RSH-CAM": ["Our DFT code then relaxed the perfect cell and six of the defect's structures in DD-RSH-CAM, on the same lattice. The perfect cell's atoms moved by up to 0.03 Å, which gained 0.08 eV, and the defect's structures were given the same moves beforehand. The valence-band top and the gap of 6.64 eV are DD-RSH-CAM's by our DFT code for the crystal's own cell, whose atoms were relaxed likewise, but on a k-mesh and with its symmetry kept. That widened the gap by 0.03 eV. DD-RSH-CAM's share of exact exchange falls from 100% at short range to 20% at long range, which is the inverse of the crystal's electronic permittivity, and is half way between at 0.3 Å. Where a band edge is made of d levels whose shell isn't full, DD-RSH-CAM's gap can be far too wide: by 1 to 3 eV in the monoxides from MnO to NiO (Liu et al., 2020, J. Phys.: Condens. Matter 32, 015502). In our tests it is 0.7 eV too wide in TiO₂, whose shell is empty, and in LiCoO₂, whose cobalt has no moment, it is 6.5 eV where HSE06 gives 4.2.", "The study in r²SCAN has these doubts. A charge more negative than 0 would be unusual for this defect, and isn't counted. Whether a charge more negative than +1 is stable isn't known, since that turns on an energy that this method can't give. The hybrid started only from what was supplied, and from that study's structures, so a level beside a charge of −3 isn't settled here either.", "At each structure's end our DFT code searched for a lower electronic state, with the net spin free. The atoms were held in that search, so it can miss a state that is lower only once they have moved. For the states that count it found none more than 0.03 eV lower.", "Last, this hybrid relaxed the defect straight from each supplied structure. At −1, −2 and −3 that gave the state that counts, whose gain on relaxing is from there.", "With r²SCAN, VASP also relaxed the states that are stable or nearly so in a larger supercell, of 144 atoms whose images lie 12.7 Å apart, and corrected them likewise. That changed their energies by +0.04 eV at +1, +0.09 eV at 0, +0.23 eV at −1, +0.19 eV at −2 and +0.36 eV at −3. DD-RSH-CAM wasn't run in that cell, and its energies at those charges are given the same changes. Any other charge takes the change of the nearest one that was repeated without a trapped carrier. Where its own electron is spread and not trapped, that state takes the change of the one without it.", "As the Fermi level rises through the gap, the defect's charge seems to go from +1 to −3. (+1/−3) isn't settled, and came out 5.77 eV above the valence-band top and 0.87 eV below the conduction-band bottom. It takes more than one electron at once (negative U), and there the charge 0 lies 0.30 eV higher, −1 lies 0.93 eV higher and −2 lies 0.32 eV higher.", "Counting from the valence-band top, the study from r²SCAN's energies, in HSE06's gap of 5.7 eV, has (+1/−3) at 5.09 eV. That puts (+1/−3) 0.61 eV below HSE06's conduction-band bottom. Not all of that study's levels are settled.", "At a charge of +1, it has 8 O at 2.17 to 2.38 Å. At a charge of −3, it has 6 O at 2.21 to 2.35 Å, and one Zr atom has moved 2.6 Å away from it.", "The defect's own relaxation in DD-RSH-CAM gained 0.03 eV at +1, 0.08 eV at 0, 0.06 eV at −1, 0.05 eV at −2 and 0.05 eV at −3.", "The following capture's numbers are only for information, and aren't settled, since one of its two states isn't counted as stable. At a charge of −3 the defect can capture a hole from the valence-band top, which frees 5.45 eV. The atoms then move, by 1.4 amu^½ Å in mass-weighted distance, and give 0.36 eV to phonons, so the emission peaks at 5.09 eV. Of that relaxation, 0.11 eV is the correction for the cell's size, mostly for the ions' polarisation beyond it. The motion and its forces are only those within the cell. By the forces that set off that motion, the phonons' mean energy is 66 meV, and so the Huang–Rhys factor is 5.5. That makes the band 0.36 eV wide at half its height in the cold, and 0.39 eV at 300 K. The two states' parabolas cross 18.0 eV up, which is the classical barrier to capture without light. Any error in DD-RSH-CAM's gap passes into these energies. This capture is at the level (−2/−3), 5.45 eV above the valence-band top and 1.18 eV below the conduction-band bottom. That isn't among the levels above, since the state at a charge of −2 misses being stable by 0.32 eV where it comes nearest. In that state, with one unpaired electron and 62% of the atoms' spin on two Zr, it has 6 O at 2.20 to 2.34 Å, and one Zr atom has moved 2.6 Å away from it.", "At a charge of −3 the defect has more electrons than its kind usually holds. The extra electrons may be trapped on the host's atoms beside it, and no run shows whether they would be lower if trapped far away. The study stops at a charge of −3, though the defect may have room for more electrons. So a level may be missing where the Fermi level is high."]}, "run_times": ["HSE06 single point, with a search for lower states, in our DFT code (60 atoms): 255 s on 8 vCPUs (AMD EPYC).", "HSE06 relaxation, with a search for lower states, in our DFT code, 4 runs (60 to 61 atoms): 229 to 676 s each on 8 vCPUs (AMD EPYC, Intel Xeon).", "HSE06 band edges of the host in our DFT code (6 atoms): 7 s on 16 vCPUs (AMD EPYC).", "HSE06 relaxation of the host's own cell in our DFT code (6 atoms): 18 s on 8 vCPUs (AMD EPYC).", "HSE06 band edges of the host in our DFT code (6 atoms): 16 s on 8 vCPUs (AMD EPYC).", "DD-RSH-CAM single point, with a search for lower states, in our DFT code (60 atoms): 336 s on 8 vCPUs (AMD EPYC).", "DD-RSH-CAM relaxation, with a search for lower states, in our DFT code, 4 runs (60 to 61 atoms): 265 to 986 s each on 8 vCPUs (AMD EPYC, Intel Xeon).", "DD-RSH-CAM band edges of the host in our DFT code (6 atoms): 8 s on 16 vCPUs (AMD EPYC).", "DD-RSH-CAM relaxation of the host's own cell in our DFT code (6 atoms): 31 s on 8 vCPUs (Intel Xeon).", "DD-RSH-CAM band edges of the host in our DFT code (6 atoms): 13 s on 8 vCPUs (AMD EPYC).", "HSE06 relaxation, with a search for lower states, in our DFT code, 3 runs (61 atoms): 16 to 20 s each on one H100.", "HSE06 single point, with a search for lower states, in our DFT code (61 atoms): 14 s on one H100.", "DD-RSH-CAM relaxation, with a search for lower states, in our DFT code, 3 runs (61 atoms): 26 to 32 s each on one H100.", "DD-RSH-CAM single point, with a search for lower states, in our DFT code (61 atoms): 23 s on one H100.", "HSE06 single point of a reference in our DFT code (1 atoms): 18 s on 8 vCPUs (AMD EPYC).", "r²SCAN single point, with a search for lower states, in our DFT code, 3 runs (60 to 61 atoms): 27 to 110 s each on 8 vCPUs (AMD EPYC, AMD EPYC 9755, Intel Xeon).", "r²SCAN single point of a reference in our DFT code (1 atoms): 4 s on 8 vCPUs (AMD EPYC)."]}